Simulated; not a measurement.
{"formula": "Ba8Ti3Nb4O24", "space_group": "P3m1", "property": "band gap", "method": {"name": "HSE06, without phonons or spin–orbit coupling, but for the values that name the coupling", "program": "dft", "known_error": "In our tests on 25 oxides of early transition metals to which it gave 2 to 4 eV, HSE06 missed the measured gap, mostly an edge of absorption, by 0.4 eV on average, and was usually too wide."}, "structure": {"cell": {"a": 5.78, "c": 19.007}, "sites": [["Ba", "1a", 0, 0, 0], ["Ba", "1a", 0, 0, 0.2274], ["Ba", "1a", 0, 0, 0.5985], ["Ba", "1b", "1/3", "2/3", 0.0988], ["Ba", "1b", "1/3", "2/3", 0.4857], ["Ba", "1b", "1/3", "2/3", 0.7122], ["Ba", "1c", "2/3", "1/3", 0.3537], ["Ba", "1c", "2/3", "1/3", 0.8611], ["Ti", "1a", 0, 0, 0.4162], ["Ti", "1c", "2/3", "1/3", 0.531], ["Ti", "1c", "2/3", "1/3", 0.6717], ["Nb", "1a", 0, 0, 0.79], ["Nb", "1b", "1/3", "2/3", 0.2929], ["Nb", "1b", "1/3", "2/3", 0.9177], ["Nb", "1c", "2/3", "1/3", 0.1583], ["O", "3d", 0.1661, 0.8339, 0.3559], ["O", "3d", 0.1647, 0.8353, 0.841], ["O", "3d", 0.4918, 0.5082, 0.9666], ["O", "3d", 0.4964, 0.5036, 0.2356], ["O", "3d", 0.5188, 0.4812, 0.5985], ["O", "3d", 0.831, 0.169, 0.1146], ["O", "3d", 0.8336, 0.1664, 0.7221], ["O", "3d", 0.8356, 0.1644, 0.4744]], "relaxed_in": "r²SCAN", "starting_structure": "a calculated one from the Materials Project"}, "values": {"band_gap_eV": 3.56, "gap_type": "direct", "valence_top_at": "Γ", "conduction_bottom_at": "Γ", "least_direct_gap_eV": 3.56, "band_gap_with_spin_orbit_eV": 3.56}, "ground_state": {"method": "r²SCAN", "program": "dft", "energy_above_hull_meV_per_atom": 20, "band_gap_eV": 2.5, "magnetic_order": "none"}, "notes_on_the_results": {"notes": ["Spin–orbit coupling doesn't change the gap in r²SCAN on this structure, and so is taken not to change HSE06's."]}, "run_times": {"this_property": ["HSE06 single point with band energies (39 atoms, 36 k-points, bands at 3 k-points): 92 s on 32 vCPUs (AMD EPYC).", "r²SCAN+SOC single point with band energies (39 atoms, 36 k-points, with a search for the band edges over many further k-points): 2.3 min on 16 vCPUs (AMD EPYC).", "Together these used 86 vCPU-minutes.", "Of these, the runs added for a study of the band edges with spin–orbit coupling (methods run: r²SCAN+SOC) used 37 vCPU-minutes.", "A calculation may also rest on runs that weren't added for it."]}}